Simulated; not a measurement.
{"formula": "CdSb2F12", "space_group": "P-1", "property": "Mössbauer parameters", "of": {"nucleus": "121Sb"}, "method": {"name": "r²SCAN+rVV10", "program": "dft", "known_error": "In our tests its isomer shifts missed 16 measured ones by 0.5 mm/s on average, and its quadrupole couplings missed 83 measured ones of various elements, three of them Sb's, by 10% in the median."}, "notes": ["The parameters are for atoms at rest. Velocities are for the γ ray of 37.13 keV. The coupling is eQVzz, for the ground level's tabulated quadrupole moment Q of −543 mb (Stone, IAEA, INDC(NDS)-0833, 2021).", "The isomer shift is against InSb, from the density at the nucleus by a straight line that is fitted to the measured shifts of 16 sites. In our tests that line put InSb itself at +0.47 mm/s, and not at zero. How well it ranks similar crystals hasn't been tested.", "Spin–orbit coupling is left out, which can move the gradients at and beside Sb. In our tests it moved some heavy elements' by next to nothing, and Bi's in Bi₂Se₃ by over half.", "The remaining notes are on the crystal's structure and ground state.", "The gap of a halide in r²SCAN+rVV10 is typically 25 to 35% too narrow, by our tests."], "structure": {"cell": {"a": 5.02, "b": 5.552, "c": 8.598, "alpha": 105.06, "beta": 90.46, "gamma": 115.78}, "sites": [["Cd", "1a", 0, 0, 0], ["Sb", "2i", 0.2361, 0.4804, 0.7272], ["F", "2i", 0.1725, 0.7433, 0.2831], ["F", "2i", 0.1953, 0.7279, 0.6299], ["F", "2i", 0.2208, 0.7225, 0.9341], ["F", "2i", 0.2983, 0.2719, 0.861], ["F", "2i", 0.2939, 0.2563, 0.5434], ["F", "2i", 0.3383, 0.285, 0.2174]], "relaxed_in": "r²SCAN+rVV10", "starting_structure": "a guess, made by putting other elements into another crystal's structure, and relaxing or resizing it with learned potentials"}, "values": {"sites": {"Sb": {"isomer_shift_mm_per_s": 9.81, "quadrupole_coupling_mm_per_s": -1.91, "Vzz_1e21_V_per_m2": 4.36, "asymmetry": 0.22, "Vzz_axis": "at 61° to its shortest bond (to F)"}}}, "ground_state": {"method": "r²SCAN+rVV10", "program": "dft", "energy_above_hull_meV_per_atom": 0, "magnetic_order": "none"}, "notes_on_the_results": {"notes": ["By Löwdin's projections, Sb's valence shell holds 0.88 s and 1.46 p electrons, of which the p orbital along the axis of Vzz holds 0.48 electrons, and the two across it 0.49 each on average. These counts move charge from anions to cations, so they compare only between sites with like neighbours, and to about 0.03 electron. In our tests an imbalance of under 0.2 electron followed the gradient poorly. In a few test crystals an s electron was worth about −19 mm/s of shift, and a p electron +1."]}, "run_times": {"this_property": ["r²SCAN+rVV10 single point with electric field gradients (15 atoms, 224 k-points): 6 s on 16 vCPUs (AMD EPYC).", "r²SCAN+rVV10 single point (15 atoms, 224 k-points): 19 s on 16 vCPUs (Intel Xeon).", "Together these used 6.7 vCPU-minutes."]}}